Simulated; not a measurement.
{"material": "amorphous Mo₃₈Si₃₁W₁₈Ni₁₃", "family": "amorphous metals", "design": {"base": "Mo", "second": "Ni", "second_percent": 13, "third": "W", "third_percent": 18, "fourth": "Si", "fourth_percent": 31}, "nominal_atomic_percent": {"Mo": 38.0, "Ni": 13.0, "Si": 31.0, "W": 18.0}, "method": "One cell of this glass, which learned potentials quenched from the melt and DFT then relaxed. One cell's values scatter about the glass's. So fast a quench leaves more disorder than a real glass has, and the composition may really crystallise or unmix. VASP then calculated the cells in r²SCAN at one k-point, without spin. A cell counts as relaxed if no force is over 0.15 eV/Å. For the moduli, our DFT code relaxed the atoms of this cell further, to a tolerance of 0.01 eV/Å, in r²SCAN at one k-point, at VASP's volume and with spin treated as in VASP. No atom moved by more than 0.04 Å. Our DFT code then relaxed the atoms again under each of six strains, at ±1%. A cell gives no moduli if an atom then moves by over 0.15 Å. One k-point is coarse for a metal, so a finer mesh could move the moduli either way. The moduli are Voigt's averages, an upper bound. Neighbours are counted within the mean of their solid-angle shells, and their means are over the atoms. The mean bond length averages each kind of bond's median. The formation energy is from the elements' crystals and molecules, whose runs had their own cutoff and k-meshes, with no correction.", "check_against_measurements": {"summary": "Against measurements on amorphous metals, this method's mean error, and its root-mean-square error in a change, were: density 3% high and 9% (31 cases); Young's modulus 9% low and 17% (58 cases, and 2 with no value). Over amorphous materials of all sorts, they were 1% high and 2% for 50 bond lengths, and 1% high and 13% for 53 coordination numbers. No formation energy or thermal conductivity was compared. Magnetisations were compared almost only for alloys rich in Fe, Co and Ni. The spins start parallel, so a dilute alloy can keep a moment here and really be no ferromagnet, as Co₄₅Y₅₅ did, with 0.12 T. Moduli for which DFT relaxed the atoms under strain, as here, weren't compared with measurements. In those that were, a learned potential proposed how the atoms shift, which relaxes them less fully, and so gives stiffer values. So this record's method is probably further below measured moduli, on average, than that comparison shows.", "properties": {"density": {"bar": "missed, with an error in a change of 9%, against a bar of 5.5% and 80% for predicting no change", "least_change_taken_as_resolved": "10%"}, "Young's modulus": {"bar": "unchecked", "least_change_taken_as_resolved": "22%"}}}, "atoms_in_the_cell": {"Mo": 38, "Ni": 13, "Si": 31, "W": 18}, "density_g_per_cm3": 10.025, "youngs_modulus_gpa": 186.579, "mean_coordination": 12.16, "mean_bond_length_angstrom": 2.737, "formation_energy_ev_per_atom": -0.079, "bulk_modulus_gpa": 229.255, "shear_modulus_gpa": 68.376, "failures": [], "structure_from_the_learned_potential": {"cubic_cell_side_angstrom": 11.263, "positions_angstrom": {"Mo": [[9.317, 5.4, 8.712], [6.13, 6.667, 4.18], [0.151, 5.67, 6.755], [10.905, 3.118, 1.436], [5.995, 1.638, 4.49], [2.138, 11.025, 11.063], [8.666, 8.557, 4.826], [4.676, 7.646, 1.925], [8.999, 1.844, 3.52], [1.508, 2.989, 10.412], [6.432, 2.556, 1.204], [7.373, 8.072, 0.98], [5.145, 8.433, 8.183], [3.022, 1.787, 3.56], [8.574, 5.574, 5.661], [7.379, 8.934, 9.622], [7.154, 4.096, 3.857], [4.65, 0.569, 1.72], [1.965, 11.063, 5.019], [8.668, 0.137, 9.046], [5.888, 11.145, 8.863], [10.281, 4.072, 4.27], [8.918, 1.379, 0.696], [8.974, 10.186, 2.463], [7.191, 6.224, 9.86], [4.634, 10.851, 6.587], [0.073, 0.184, 2.12], [4.875, 5.371, 8.206], [5.426, 4.08, 10.506], [0.849, 2.619, 5.996], [6.148, 9.598, 2.844], [4.043, 4.075, 5.171], [6.541, 5.466, 1.327], [1.665, 7.154, 2.388], [10.684, 6.801, 4.452], [2.509, 1.152, 8.232], [9.943, 7.896, 1.99], [7.004, 7.017, 7.121]], "Ni": [[1.801, 7.278, 5.298], [0.16, 7.192, 11.261], [2.935, 5.319, 9.938], [0.297, 10.946, 9.071], [3.767, 2.911, 1.044], [11.129, 7.16, 8.78], [9.347, 5.659, 0.501], [9.895, 9.149, 8.727], [8.046, 3.839, 10.774], [9.013, 2.685, 8.727], [7.752, 2.986, 6.229], [7.166, 9.81, 7.027], [9.592, 1.304, 6.735]], "Si": [[0.773, 5.14, 9.124], [3.582, 6.055, 3.631], [10.931, 5.526, 2.241], [9.901, 3.649, 6.834], [0.01, 2.044, 8.467], [4.378, 11.017, 4.095], [10.323, 3.741, 10.323], [9.537, 7.473, 7.056], [6.99, 1.915, 9.994], [7.126, 0.623, 2.5], [0.703, 9.193, 1.121], [8.581, 3.847, 1.846], [7.141, 0.87, 6.826], [7.783, 10.973, 4.69], [5.964, 8.785, 5.468], [0.423, 2.051, 3.638], [1.889, 1.722, 1.322], [8.362, 6.36, 3.117], [7.169, 4.113, 8.402], [1.386, 5.332, 0.412], [1.612, 5.007, 4.938], [0.425, 0.219, 6.93], [3.609, 3.221, 9.186], [11.159, 1.054, 10.908], [4.84, 3.636, 2.866], [3.441, 1.78, 6.023], [9.351, 10.211, 6.827], [0.91, 8.891, 9.617], [6.22, 4.735, 6.129], [2.872, 9.035, 6.551], [9.353, 7.533, 10.414]], "W": [[3.838, 5.404, 1.076], [10.426, 11.121, 4.735], [5.323, 2.483, 7.564], [1.966, 4.105, 2.672], [3.179, 9.971, 8.944], [0.294, 8.881, 6.634], [9.788, 10.026, 11.12], [2.861, 10.018, 2.207], [2.662, 7.937, 11.198], [2.463, 4.307, 7.323], [4.781, 9.634, 11.205], [4.435, 1.259, 10.465], [4.252, 6.715, 6.138], [2.445, 7.15, 8.169], [7.015, 10.918, 0.207], [4.918, 7.039, 10.414], [0.471, 9.127, 3.758], [3.684, 8.596, 4.218]]}}, "structure_relaxed_by_dft": {"cubic_cell_side_angstrom": 11.247, "positions_angstrom": {"Mo": [[9.306, 5.4, 8.674], [6.121, 6.677, 4.205], [0.149, 5.653, 6.738], [10.901, 3.13, 1.378], [6.056, 1.606, 4.538], [2.097, 10.96, 11.064], [8.603, 8.517, 4.784], [4.712, 7.651, 1.982], [8.997, 1.814, 3.572], [1.48, 2.966, 10.327], [6.432, 2.533, 1.159], [7.385, 8.091, 1.024], [5.094, 8.396, 8.197], [3.039, 1.761, 3.511], [8.548, 5.556, 5.662], [7.366, 8.868, 9.688], [7.117, 4.088, 3.845], [4.653, 0.575, 1.711], [2.003, 11.056, 5.016], [8.676, 0.137, 9.084], [5.882, 11.084, 8.872], [10.26, 4.106, 4.215], [8.94, 1.399, 0.745], [9.006, 10.197, 2.439], [7.175, 6.189, 9.862], [4.583, 10.831, 6.621], [0.157, 0.194, 2.101], [4.871, 5.328, 8.225], [5.428, 4.069, 10.521], [0.803, 2.618, 5.968], [6.155, 9.617, 2.899], [4.046, 4.059, 5.124], [6.578, 5.474, 1.307], [1.69, 7.162, 2.401], [10.659, 6.799, 4.429], [2.413, 1.244, 8.159], [9.876, 7.901, 1.978], [6.981, 6.999, 7.107]], "Ni": [[1.816, 7.232, 5.26], [0.151, 7.142, 0.012], [2.918, 5.319, 9.924], [0.265, 10.942, 9.035], [3.757, 2.909, 0.991], [11.117, 7.187, 8.747], [9.345, 5.62, 0.483], [9.844, 9.128, 8.716], [8.068, 3.822, 10.72], [8.928, 2.689, 8.682], [7.731, 2.997, 6.228], [7.186, 9.775, 7.077], [9.604, 1.332, 6.776]], "Si": [[0.748, 5.164, 9.121], [3.552, 6.055, 3.656], [10.94, 5.564, 2.182], [9.885, 3.653, 6.79], [11.178, 1.996, 8.468], [4.393, 11.0, 4.112], [10.302, 3.706, 10.241], [9.505, 7.486, 7.028], [6.971, 1.929, 9.953], [7.142, 0.63, 2.496], [0.698, 9.141, 1.122], [8.568, 3.828, 1.828], [7.2, 0.875, 6.877], [7.77, 10.929, 4.703], [5.949, 8.783, 5.521], [0.453, 2.077, 3.614], [1.87, 1.782, 1.288], [8.351, 6.299, 3.137], [7.138, 4.099, 8.378], [1.41, 5.296, 0.408], [1.582, 4.976, 4.91], [0.431, 0.201, 6.888], [3.596, 3.224, 9.173], [11.134, 1.048, 10.885], [4.822, 3.617, 2.817], [3.426, 1.783, 5.99], [9.352, 10.212, 6.82], [0.915, 8.914, 9.614], [6.189, 4.712, 6.135], [2.818, 9.013, 6.557], [9.343, 7.505, 10.412]], "W": [[3.825, 5.415, 1.083], [10.38, 11.137, 4.716], [5.305, 2.408, 7.544], [1.984, 4.127, 2.65], [3.207, 10.051, 8.911], [0.269, 8.875, 6.558], [9.862, 9.982, 11.116], [2.867, 9.977, 2.199], [2.672, 7.918, 11.192], [2.428, 4.313, 7.318], [4.78, 9.61, 11.203], [4.411, 1.253, 10.436], [4.236, 6.712, 6.157], [2.443, 7.162, 8.209], [7.036, 10.927, 0.188], [4.907, 7.011, 10.417], [0.479, 9.099, 3.765], [3.678, 8.592, 4.257]]}}, "run_times": ["tight r²SCAN relaxation in our DFT code, 6 runs (100 atoms): 26 to 75 s each on 16 vCPUs (AMD EPYC, Intel Xeon).", "r²SCAN relaxations in our DFT code at a strain of each sign, 36 runs (100 atoms): 56 to 215 s each on 16 vCPUs (AMD EPYC, Intel Xeon)."]}